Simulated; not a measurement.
{"property": "capture of carriers at a defect's level", "host": "wurtzite AlN", "formula": "AlN", "space_group": "P6_3mc", "defect": "C on a site of N next to Zn on a site of Al", "symbol": "C_N–Zn_Al", "level": "(0/-1)", "series": ["Capture at the levels of C_N–Zn_Al in wurtzite AlN", "Capture at the (0/-1) level of C_N in wurtzite AlN, alone and with a neighbouring defect", "Capture at the (0/-1) level of Zn_Al in wurtzite AlN, alone and with a neighbouring defect"], "method": "Every value is calculated by DFT, and not measured, in our plane-wave PAW DFT code. Each is under its method's name: the screened hybrid HSE06; DD-r²SCAN, which is r²SCAN with a share of 1/ε∞ = 0.236 of unscreened exact exchange; the middle-range hybrid HISS; or plain r²SCAN, whose gap is too narrow. The cell has 160 sites, on r²SCAN's lattice, with one mean-value k-point and smooth cutoffs centred on 480 eV (HSE06 and HISS) and 510 eV (DD-r²SCAN and r²SCAN). Each charge's start came from a search of many sites, shapes and spins in r²SCAN and HSE06, on an earlier build. HSE06 relaxed those starts. To find two states that a downhill path joins, one charge's structure is then given the other charge and relaxed. Each method relaxed both states at those spins, and followed each along the line through the minima, with closed shells kept unpolarised. Lower electronic states were searched for at both minima's structures, and not at the other points. The points take a looser SCF tolerance than the default, which moved a test's energy by under 0.2 meV. Where the carrier leaves its orbital on the defect, the difference of the two curves is extended as a straight line. Levels have Kumagai and Oba's correction (Phys. Rev. B 89, 195205), and count from that method's own band edges. The ions beyond the cell are added, as a second vibration that a point charge displaces, to the relaxation energies, Huang–Rhys factors, light, barriers and cross-sections. Cross-sections follow Alkauskas, Yan and Van de Walle (Phys. Rev. B 90, 075202), on each method's anharmonic curves. All take HSE06's electron–phonon coupling with the bands within 26 meV of the edge, uncorrected for the cell's charge, and a point charge's Sommerfeld factor at HSE06's harmonic mean mass. That analysis is by our own code. There is no spin–orbit coupling, dispersion term, vibrational entropy or narrowing of the gap by vibrations.", "lab_check": {"result": "This kind missed most of the marks that were set before it was compared with measurements. Only its levels passed. The figures are HSE06's, mostly for Si, Ge and GaN, and no gate oxide or silicon nitride was checked.", "levels": "Passed in HSE06 and DD-r²SCAN, and missed in the other two. 55 of 57 were found, and missed by 0.13 eV on average (10% of the gap), and by up to 0.67. DD-r²SCAN's missed by 0.13, HISS's by 0.18 and r²SCAN's by 0.28. Differences within a host missed by 0.14 eV, which is 90% of their mean size, though those over 0.2 eV had the right sign in 93% of pairs. The only three in oxides (Ga₂O₃ and ZnO) were all about 0.4 eV too shallow (34 to 71% of their depth). HSE06's gaps of GaN and AlN are 8% too narrow, and the other hybrids' 5 to 16% too wide. Oxides' gaps may be further off.", "relaxation_energies": "Missed. 20 were too large by 0.17 eV on average (53% of the measured mean), as an offset and not a factor, and the other hybrids' were larger still. In GaN about 0.07 eV of that comes from how the measured ones are defined. Changes within a host were good to 28%, and those over 0.1 eV had the right sign in 96% of pairs. Ten phonon energies were 37% too low, largely as they leave out the ions beyond the cell.", "light": "Missed. All 16 energies were too low, by 0.45 eV on average (17%; DD-r²SCAN's missed by 12% and HISS's by 11%) and by up to 1.3 in ZnO, though changes over 0.2 eV within a host all had the right sign. Ten widths in GaN were within 11% on average, but their order was unreliable.", "cross_sections": "Missed badly. 30 of 44 got a value. The 16 that release under three times their relaxation energy were off by a median factor of 10, and by up to 10⁵. The other 14 were off by a median factor of about 6,000, and by up to 10¹⁰ or more, nearly all too low, as were all 7 at attractive centres.", "barriers": "Missed. The cross-sections' own had a value for only 11, which missed by 0.02 eV on average, or as much as their size. Of the 16 classical barriers on the curves, 8 were under 0.1 eV, and the rest were 0.12 to 2.3 eV. So a high barrier or a small cross-section here doesn't show that the real capture is slow."}, "known_error": "A random sample, of 69 levels of 25 defects, was repeated in HSE06 in a cell about twice as large, at one k-point. In gaps over 2 eV the levels moved by 0.3% of the gap on average, the relaxation energies by 1.5% of their mean and the barriers by 5% of theirs. In narrower gaps those were 1.3%, 7% and 27%, the last mostly in a few cases. Cross-sections typically moved under twofold, but at worst by over 10⁵ (in Ge). By the later, fuller set of those repeats, about one in nine distances between the minima, and one in seven Huang–Rhys factors, moved by 10% or more. Searching 26 crossings in all coordinates changed their barriers by about 20% of their mean, and lowered 5 by over 0.1 eV. In a small cell, VASP's HSE06 repeated 172 sums of the two relaxation energies to 0.3% of their mean in the wider gaps, and to 0.5% in the narrower. In one more it ended in another electronic state, and was 55% higher. A barrier that rests on an extended curve is rough. Searching 61 defects again, with three times the random moves, found a lower state at 7 of their 183 stable charges (4%).", "definitions": "Q is the mass-weighted distance along the straight line from the higher charge's minimum (x = 0) to the lower's (x = 1). A charge's relaxation energy is its energy at the other's structure above its own minimum. Its phonon energy is from the cell's curvature along Q about that minimum, and its Huang–Rhys factor counts the phonons in its relaxation. A barrier on the curves is the least classical energy at which the two states meet, with the carrier at its band's edge. Tunnelling or a crossing off the line can make a real activation energy far lower, and a repulsive centre's field adds to it. Marcus's is (released − λ)²/4λ, for the mean relaxation energy λ, where the two are within twofold. A capture is inverted if it releases more than the final charge's relaxation energy. Light's energies are vertical ones, between the level and that band's edge. They're given where they lie in the gap and both charges keep the carrier on the defect, and don't show that it glows. A width is at half height, for a Gaussian. It takes one vibration along the line for all those in the cell, and so is narrower than they would give wherever soft and stiff ones both take part. A cross-section is for direct capture by many phonons alone, into one final structure, and is the coefficient over √(3kT/m), with the density-of-states mass. It leaves out capture through excited or hydrogen-like states, other vibrations, Auger capture and light, so a real one can be far larger. The carrier is taken to be in its band, though many oxides trap holes by themselves. A host's atom between the sites, with an empty site beside it, has sometimes just swung aside by about 1 Å, with its bonds whole. A small v is a vacancy.", "notes_with_values_in_HSE06_unless_they_name_another_method": ["Some of these results are doubtful; see the notes after them."], "band_gap_eV": {"HSE06": 5.59, "DD-r²SCAN": 6.65, "HISS": 6.62, "r²SCAN": 4.91}, "level_above_valence_band_eV": {"HSE06": 1.46, "DD-r²SCAN": 1.81, "HISS": 1.82, "r²SCAN": 1.0}, "distance_between_the_minima_u½Å": {"HSE06": 1.53, "DD-r²SCAN": 1.62, "HISS": 1.86, "r²SCAN": 1.14}, "longest_move_of_an_atom_Å": {"HSE06": 0.16, "DD-r²SCAN": 0.17, "HISS": 0.2, "r²SCAN": 0.11}, "part_of_each_relaxation_energy_from_ions_beyond_the_cell_eV": 0.2, "states": [{"charge": 0, "net_spin_μB": 0, "structure_in_HSE06": "One C lies on a 4-fold site of N, with 3 Al at 1.95 Å and 1 Zn at 2.35 Å. One Zn lies on a 4-fold site of Al, with 3 N at 1.95 Å and 1 C at 2.35 Å. Those two atoms are 2.35 Å apart.", "relaxation_energy_eV": {"HSE06": 0.58, "DD-r²SCAN": 0.62, "HISS": 0.71, "r²SCAN": 0.47}, "phonon_energy_meV": {"HSE06": 36, "DD-r²SCAN": 36, "HISS": 35, "r²SCAN": 42}, "Huang_Rhys_factor": {"HSE06": 12.0, "DD-r²SCAN": 13.0, "HISS": 16.0, "r²SCAN": 8.2}}, {"charge": -1, "net_spin_μB": 1, "structure_in_HSE06": "One C lies on a 4-fold site of N, with 3 Al at 1.91 Å and 1 Zn at 2.12 Å. One Zn lies on a 4-fold site of Al, with 3 N at 2.00 Å and 1 C at 2.12 Å. Those two atoms are 2.12 Å apart.", "relaxation_energy_eV": {"HSE06": 0.66, "DD-r²SCAN": 0.71, "HISS": 0.8, "r²SCAN": 0.52}, "phonon_energy_meV": {"HSE06": 42, "DD-r²SCAN": 42, "HISS": 40, "r²SCAN": 46}, "Huang_Rhys_factor": {"HSE06": 13.0, "DD-r²SCAN": 14.0, "HISS": 17.0, "r²SCAN": 8.7}}], "electron_capture": {"reaction": "C_N–Zn_Al(0) + e⁻ → C_N–Zn_Al(-1)", "centre": "neutral", "energy_released_eV": {"HSE06": 4.13, "DD-r²SCAN": 4.84, "HISS": 4.8, "r²SCAN": 3.91}, "barrier_on_the_curves_eV": {"HSE06": "over 2.5", "DD-r²SCAN": "over 2.5", "HISS": "over 2.5", "r²SCAN": "over 2.5"}, "Marcus's_barrier_eV": {"HSE06": "over 2.5", "DD-r²SCAN": "over 2.5", "HISS": "over 2.5", "r²SCAN": "over 2.5"}, "emitted_light_eV": {"HSE06": 3.47, "DD-r²SCAN": 4.13, "HISS": 4.0, "r²SCAN": 3.39}, "its_width_at_0_K_eV": {"HSE06": 0.48, "DD-r²SCAN": 0.49, "HISS": 0.5, "r²SCAN": 0.46}, "absorbed_light_that_frees_the_carrier_eV": {"HSE06": 4.72, "DD-r²SCAN": 5.46, "HISS": 5.51, "r²SCAN": 4.38}, "doubts_on_the_cross_section": "In HSE06 the capture releases over three times its relaxation energy, where one vibration gives far too little, and other routes usually take over.", "direct_multiphonon_cross_section_at_300_K_cm²": {"HSE06": "under 1e-24", "DD-r²SCAN": "under 1e-24", "HISS": "under 1e-24", "r²SCAN": "under 1e-24"}, "in_HSE06": {"coupling_eV_per_u½Å": 0.0079, "coupling_taken_at": "C_N–Zn_Al(-1)", "Sommerfeld_factor_at_300_K": 1.0}}, "hole_capture": {"reaction": "C_N–Zn_Al(-1) + h⁺ → C_N–Zn_Al(0)", "centre": "attractive", "energy_released_eV": {"HSE06": 1.46, "DD-r²SCAN": 1.81, "HISS": 1.82, "r²SCAN": 1.0}, "Marcus's_barrier_eV": {"HSE06": 0.28, "DD-r²SCAN": 0.49, "HISS": 0.37, "r²SCAN": 0.13}, "emitted_light_eV": {"HSE06": 0.88, "DD-r²SCAN": 1.19, "HISS": 1.11, "r²SCAN": 0.53}, "its_width_at_0_K_eV": {"HSE06": 0.44, "DD-r²SCAN": 0.45, "HISS": 0.46}, "absorbed_light_that_frees_the_carrier_eV": {"HSE06": 2.12, "DD-r²SCAN": 2.51, "HISS": 2.62, "r²SCAN": 1.51}, "doubts_on_the_cross_section": "An attractive centre often captures much faster through its hydrogen-like states.", "direct_multiphonon_cross_section_at_300_K_cm²": {"HSE06": 6.3e-16, "DD-r²SCAN": 1.2e-17, "HISS": 6.7e-17, "r²SCAN": 1.3e-14}, "its_range_among_the_hybrids_in_decades": 1.7, "in_HSE06": {"coupling_eV_per_u½Å": 0.052, "coupling_taken_at": "C_N–Zn_Al(0)", "Sommerfeld_factor_at_300_K": 16.0, "coefficient_at_300_K_cm³_per_s": 5.8e-09, "cross_section_cm²": {"150 K": 7.7e-16, "450 K": 7.9e-16}, "its_activation_energy_near_300_K_eV": 0.01}}, "agreement_between_methods": {"the_level_lies": {"in the gap's lower half": "HSE06, DD-r²SCAN, HISS and r²SCAN"}, "the_lower_barrier_on_the_curves_is": {"the hole's": "HSE06, DD-r²SCAN, HISS and r²SCAN"}, "the_electron's_capture_is": {"inverted": "HSE06, DD-r²SCAN, HISS and r²SCAN"}, "the_hole's_capture_is": {"inverted": "HSE06, DD-r²SCAN, HISS and r²SCAN"}, "range_of_λ_among_the_hybrids_as_percent_of_its_mean": 20}, "atoms_in_HSE06": {"orbital_that_takes_the_carrier": "By Löwdin's projections at x = 0.5 and one k-point, which can make like atoms differ, it has 58% on C1 (mostly p) and 5% on Zn1 (mostly d), and 2% on the half of the atoms that is furthest from the defect.", "bonds_and_near_distances_that_change_most_Å_from_0_to_-1": ["C1–Zn1 2.349 → 2.124", "N3–Zn1 1.952 → 1.998", "N2–Zn1 1.951 → 1.997", "N1–Zn1 1.951 → 1.997", "Al3–C1 1.950 → 1.910", "Al2–C1 1.948 → 1.909"], "columns": "atom | place at x = 0, in Å from the defect's middle | move to x = 1, in Å | moments at x = 0 and 1, in μB | Bader charges likewise", "nearest_atoms": ["C1 | 0.00 0.00 1.17 | 0.00 0.00 -0.06 | 0.00 0.47 | -1.88 -2.33", "Zn1 | 0.00 0.00 -1.17 | 0.00 0.00 0.16 | 0.00 0.13 | 1.08 1.08", "Al1 | -1.66 0.96 1.53 | 0.05 -0.03 0.01 | 0.00 0.04 | 2.46 2.45", "Al2 | 1.66 0.96 1.53 | -0.05 -0.03 0.01 | 0.00 0.04 | 2.46 2.45", "Al3 | 0.00 -1.92 1.53 | 0.00 0.06 0.01 | 0.00 0.04 | 2.46 2.45", "N1 | 1.66 0.96 -1.54 | 0.00 0.00 -0.03 | 0.00 0.04 | -2.25 -2.30", "N2 | -1.66 0.96 -1.54 | 0.00 0.00 -0.03 | 0.00 0.04 | -2.25 -2.30", "N3 | 0.00 -1.92 -1.54 | 0.00 0.00 -0.03 | 0.00 0.04 | -2.25 -2.30"]}, "curves_in_HSE06": {"columns": "x | Q in u½Å | the cell's energy in eV above its own minimum, of C_N–Zn_Al(0) | of C_N–Zn_Al(-1). Brackets mark a point that the curve leaves out, as one charge's electrons are changing their state there or before it, and a dash one that wasn't obtained.", "points": ["-2.68 | -4.10 | 2.600 | 5.443", "-1.96 | -3.00 | 1.398 | 3.628", "-1.28 | -1.95 | 0.597 | 2.215", "-0.61 | -0.93 | 0.138 | 1.148", "0.00 | 0.00 | 0.000 | 0.459", "0.25 | 0.38 | 0.023 | 0.263", "0.50 | 0.77 | 0.094 | 0.119", "0.75 | 1.15 | 0.213 | 0.030", "1.00 | 1.53 | 0.382 | 0.000", "1.54 | 2.36 | 0.926 | 0.152", "2.06 | 3.16 | 1.710 | 0.624", "2.56 | 3.92 | (2.711) | 1.433", "3.04 | 4.65 | (3.971) | 2.649"]}, "host_crystal": {"primitive_cell_Å": ["3.1071 0.0000 0.0000", "-1.5536 2.6908 0.0000", "0.0000 0.0000 4.9789"], "supercell_matrix": [[-4, 0, 0], [1, -2, 2], [2, 5, 0]], "nearest_image_Å": 12.4, "means_over_directions_in_r²SCAN": {"optical_permittivity": 4.24, "static_permittivity": 8.23, "mean_longitudinal_optical_phonon_meV": 113}, "masses_of_one_band_and_valley_in_HSE06": {"electron": {"density_of_states": 0.3, "harmonic_mean": 0.3}, "hole": {"density_of_states": 1.6, "harmonic_mean": 0.64}}}, "notes_on_the_results": {"notes_with_values_in_HSE06_unless_they_name_another_method": ["In the search for starts C_N–Zn_Al(0) had another spin within 0.1 eV, so its spin is undecided.", "At its own structure C_N–Zn_Al(0) has a lower electronic state than the one whose values are given: by 0.10 eV in DD-r²SCAN (net spin 0 μB), 0.04 eV in HISS (net spin 0 μB) and 0.05 eV in r²SCAN (net spin 0 μB).", "At the other charge's structure C_N–Zn_Al(0) has a lower electronic state than the one whose values are given: by 0.14 eV in DD-r²SCAN (net spin 0 μB), 0.09 eV in HISS (net spin 0 μB) and 0.07 eV in r²SCAN (net spin 0 μB)."]}, "run_times": ["HSE06 relaxation and search for lower electronic states in our DFT code, 3 runs (160 atoms): 17 to 36 s each on one H100.", "HSE06 in our DFT code: both charges' relaxations, the points of both curves, and the searches for lower electronic states (160 atoms): 201 s on one H100.", "HSE06 relaxation of the perfect supercell, and band edges in the primitive cell, in our DFT code (160 atoms): 16 s on one H200.", "HSE06 electron–phonon couplings with the band edges in our DFT code (160 atoms): 81 s on one H100.", "DD-r²SCAN in our DFT code: both charges' relaxations, the points of both curves, and the searches for lower electronic states (160 atoms): 554 s on one H100.", "DD-r²SCAN relaxation of the perfect supercell, and band edges in the primitive cell, in our DFT code (160 atoms): 17 s on one H200.", "HISS in our DFT code: both charges' relaxations, the points of both curves, and the searches for lower electronic states (160 atoms): 463 s on one H100.", "HISS relaxation of the perfect supercell, and band edges in the primitive cell, in our DFT code (160 atoms): 34 s on one H200.", "r²SCAN in our DFT code: both charges' relaxations, the points of both curves, and the searches for lower electronic states (160 atoms): 1,436 s on 32 vCPUs (Intel Xeon 6975P-C).", "r²SCAN relaxation of the perfect supercell, and band edges in the primitive cell, in our DFT code (160 atoms): 12 s on one H200."]}